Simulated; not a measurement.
{"formula": "FrBaVSe4", "space_group": "P2_1/m", "property": "relaxed structure and formation energy", "method": {"name": "r²SCAN+rVV10", "program": "dft", "known_error": "On compounds with a large volume per atom in our tests, it missed measured formation enthalpies by 0.06 eV per atom and volumes by 1.7% on average."}, "notes": ["DFT took every step of the relaxation. No distortion of lower symmetry was looked for, except any that an order of spins or orbitals brings, so the crystal may be unstable against one.", "The values with spin–orbit coupling rest on a further run, with no atom moved. All the others leave it out.", "The hull is built from a list of measured and predicted phases of these elements, in the same method. Most of those were relaxed by a learned potential and then loosely by DFT, which in a few left the potential's cell as it was.", "A label such as Se1 counts that element's sites, in the structure's order.", "Our list of phases has no other structure of this formula, so none was compared.", "Nearly all the compounds of Fr from which the hull is built are copies of like elements' compounds, so a missing competing phase is likelier than usual.", "Francium has no stable isotope, so this crystal is radioactive.", "The gap in r²SCAN+rVV10 is typically 20 to 30% too narrow, by our tests."], "values": {"formation_energy_eV_per_atom": -1.48, "energy_above_hull_meV_per_atom": 0, "band_gap_eV": 1.29, "gap_is_direct": false, "least_direct_gap_eV": 1.42, "density_g_per_cm3": 5.18, "volume_Å3_per_atom": 33.27, "magnetic_order": "none", "formation_energy_with_spin_orbit_eV_per_atom": -1.481, "band_gap_with_spin_orbit_eV": 1.28, "least_direct_gap_with_spin_orbit_eV": 1.41, "dimensions_of_bonding": 3, "is_polar": false, "nearest_neighbours_Å": {"V–Se": 2.25, "Ba–Se": 3.27, "Fr–Se": 3.67}, "neighbours": {"Fr": "10 Se at 3.67 to 4.22 Å [1 more Se at 4.72 Å]", "Ba": "9 Se at 3.27 to 3.66 Å and 1 V at 3.64 Å", "V": "4 Se (1 at 2.25, 2 at 2.26 and 1 at 2.30 Å) [VSe₄ tetrahedron]", "Se1": "1 V at 2.30 Å, 4 Ba (1 at 3.27, 1 at 3.58 and 2 at 3.66 Å) and 1 Fr at 3.72 Å", "Se2": "1 V at 2.25 Å, 1 Ba at 3.28 Å and 3 Fr (2 at 3.67 and 1 at 3.85 Å)", "Se3": "1 V at 2.26 Å, 2 Ba at 3.34 and 3.50 Å and 3 Fr (1 at 3.78, 1 at 3.92 and 1 at 4.22 Å)"}, "lowest_mixture_of_other_formulas": [{"formula": "Fr3VSe4", "space_group": "Pnma", "share_of_atoms": 0.381, "formation_energy_eV_per_atom": -1.274, "structure_is_by_analogy": true}, {"formula": "V5Se8", "space_group": "C2/m", "share_of_atoms": 0.248, "formation_energy_eV_per_atom": -0.987, "structure_is_from": "the Materials Project"}, {"formula": "BaSe", "space_group": "Fm-3m", "share_of_atoms": 0.2, "formation_energy_eV_per_atom": -2.395, "structure_is_from": "the Materials Project"}, {"formula": "BaSe3", "space_group": "P-42_1m", "share_of_atoms": 0.171, "formation_energy_eV_per_atom": -1.266, "structure_is_from": "the Materials Project"}], "energy_above_that_mixture_meV_per_atom": -54}, "structure": {"cell": {"a": 6.752, "b": 7.139, "c": 10.327, "beta": 110.64}, "sites": [["Fr", "2e", 0.1589, 0.25, 0.4078], ["Ba", "2e", 0.2833, 0.25, 0.975], ["V", "2e", 0.6619, 0.25, 0.7961], ["Se", "2e", 0.8373, 0.25, 0.0319], ["Se", "2e", 0.8871, 0.25, 0.6791], ["Se", "4f", 0.4489, 0.5045, 0.7415]], "relaxed_in": "r²SCAN+rVV10", "before_relaxation": {"source": "a guess, made by putting other elements into another crystal's structure, with its cell estimated from like compounds, by learned potentials and a fit to DFT's volumes", "space_group": "P2_1/m", "cell": {"a": 7.221, "b": 7.257, "c": 10.258, "beta": 108.05}, "sites": [["Fr", "2e", 0.2032, 0.25, 0.424], ["Ba", "2e", 0.2728, 0.25, 0.9623], ["V", "2e", 0.6866, 0.25, 0.8087], ["Se", "2e", 0.8508, 0.25, 0.0409], ["Se", "2e", 0.8962, 0.25, 0.6804], ["Se", "4f", 0.4842, 0.5015, 0.7599]]}}, "notes_on_the_results": {"notes": ["Through its 9 Se, Ba shares faces with 2 Ba and 1 V, edges with 2 Ba and 3 V, and corners with 4 Ba. Through its 4 Se, V shares a face with 1 Ba, and edges with 3 Ba. That count leaves out Fr.", "The formation energy is relative to bcc Fr (a calculated form, as the solid has never been made), bcc Ba, bcc V and trigonal Se.", "No moments survive from a start with parallel spins.", "The band gap is indirect, from the zone-boundary point k = (0.5, 0, −0.5) to a point near k = (0.12, 0, −0.24). The least direct gap lies at a point near k = (0.34, 0, −0.28). Here k is in the reciprocal axes of the conventional cell."]}, "run_times": {"relaxation_and_ground_state": ["r²SCAN+rVV10 single point, 2 runs (14 atoms): 30 s (90 k-points) and 77 s (24 k-points, spin-polarised) on 16 vCPUs (Intel Xeon).", "r²SCAN+rVV10 single point (14 atoms, 12 k-points): 57 s on 4 vCPUs (Intel Xeon).", "r²SCAN+rVV10 relaxation, 2 runs (14 atoms, 24 k-points): 39 s (2 steps) and 4.5 min (14 steps) on 16 vCPUs (Intel Xeon).", "r²SCAN+rVV10 single point with band energies, 3 runs (14 atoms, 24 k-points): from 36 s (bands at 48 k-points) to 43 s (bands at 50 k-points) on 16 vCPUs (Intel Xeon), summing to 2.0 min.", "r²SCAN+rVV10 single point with band energies (14 atoms, 24 k-points, bands at 10 k-points): 85 s on 4 vCPUs (Intel Xeon).", "r²SCAN+rVV10+SOC single point with band energies (14 atoms, 12 k-points, bands at 15 k-points): 86 s on 16 vCPUs (AMD EPYC).", "Together these used 2.9 vCPU-hours."]}}